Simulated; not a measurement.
{"formula": "Sr2Sb2O2Se3", "space_group": "C2/m", "property": "point defect", "of": {"defect": "Te on Sb's site"}, "method": {"name": "r²SCAN supercell at one k-point, searched from several starting structures in PBEsol, relaxed in VASP, given its energies by single points in our DFT code, corrected for its size, and set against HSE06's band edges", "program": "VASP 6.6.1 for the supercells' structures, with our DFT code for their energies, our DFT code for the band edges and the permittivity, and pydefect 0.10.1 for the correction", "known_error": "Twenty donors' levels were 0.15 eV from measured ones on average, but the seven deeper than 0.1 eV were 0.4 off and the worst 1.4; formation energies were 0.5 eV off for Schottky and Frenkel pairs, nearly all in halides, and a like calculation of neutral oxygen vacancies was 0.8 eV off. All those tests but the oxygen vacancies' had VASP's energies for the supercells, and not our DFT code's. The cells weren't relaxed again in our DFT code, which would usually change the energies only slightly. A capture's relaxation and emission peak are more sensitive to that."}, "notes": ["Charges from +1 to −1 were calculated, in a supercell of 54 atoms whose images lie 10.1 Å apart. There, at one mean-value k-point, away from Γ, VASP relaxed ten defect structures with PBEsol, and then, with r²SCAN, the best at each charge that the defect held. A relaxation stops, often at its first step in the second functional, once it is predicted to gain under 4 meV more in the first or 8 meV in the second, and that gain is counted. One that runs out of steps may have up to 50 meV left. The size correction (after Kumagai and Oba) uses a static permittivity taken as 9 to over 200 by axis. In our DFT code's perturbation theory with r²SCAN a polar vibration is imaginary, at 20i cm⁻¹, so the crystal has no static permittivity of its own, and that vibration is taken as real and very soft.", "O₂ is taken as no richer than at 1000 K and 1 bar, and all else is at 0 K.", "Only the nearest neighbours are listed, so longer bonds may be left out.", "The remaining notes are on the crystal's structure and ground state.", "A measured crystal that otherwise matches it is reported with a distortion to a lower symmetry, which the calculated one lacks."], "caution": "Some of these results are doubtful; see the notes after them.", "structure": {"cell": {"a": 13.393, "b": 4.036, "c": 9.559, "beta": 123.41}, "sites": [["Sr", "4i", 0.1022, 0, 0.3938], ["Sb", "4i", 0.3082, 0, 0.8553], ["O", "4i", 0.3137, 0, 0.6547], ["Se", "2a", 0, 0, 0], ["Se", "4i", 0.3686, 0, 0.2966]], "relaxed_in": "r²SCAN", "starting_structure": "a measured one from the Crystallography Open Database"}, "values": {"host_band_gap_eV": 1.16, "stable_charges": [1, -1], "further_charges_may_be_stable": true, "transition_levels": [{"charges": "+1/-1", "above_valence_band_eV": 0.46, "below_conduction_band_eV": 0.7}], "formation_energy_with_fermi_level_at_valence_band_top_eV": {"+1": 0.52, "0": 1.04, "-1": 1.44}, "formation_energy_with_fermi_level_in_mid_gap_eV": 0.85, "growth_for_these_energies": {"favours_the_defect": "most", "chemical_potentials_from_elements_at_0_K_eV": {"Te": 0.0, "Sb": -0.48}, "in_equilibrium_with": ["elemental Te", "solid SrSe from the Materials Project", "solid Sr₃Sb₄Se₉ (structure by analogy)", "solid Sr₂Sb₂O₇ from the Materials Project"]}, "capture_of_a_carrier": {"charge_before": 1, "captures": "electron", "zero_phonon_line_eV": 0.64, "relaxation_energy_eV": null, "mean_phonon_energy_meV": null, "huang_rhys_factor": null, "classical_barrier_to_nonradiative_capture_eV": null, "emission_peak_if_radiative_eV": null, "emission_width_at_300_K_eV": null}}, "ground_state": {"method": "r²SCAN", "program": "our DFT code", "energy_above_hull_meV_per_atom": 0, "magnetic_order": "none"}, "notes_on_the_results": {"notes": ["By its imaginary polar vibration the perfect crystal would distort at 0 K, and these numbers are for the undistorted form.", "Aligned by the mean electrostatic potential, HSE06's valence-band top lies 0.16 eV below r²SCAN's, and its conduction-band bottom 0.07 eV above r²SCAN's, whose gap is 0.93 eV with the supercell's settings. These values leave out spin–orbit coupling, which narrows the ground state's gap by 0.06 eV. Unless it is said below, a deep level stays put while those edges move, so its depth changes by that edge's shift.", "The formation energies and levels are from single points in our DFT code with r²SCAN, at the same k-point, on the structures that VASP relaxed: the perfect cell's and the defect's at charges of +1, 0 and −1. The elements' energies are our DFT code's too, as the chemical potentials are. The structures, the spins, the orbitals that decide which states count and the relaxation that follows a capture are VASP's. So are r²SCAN's own gap and band edges above.", "The level (+1/−1) takes more than one electron at once, but there the charge 0 lies 0.06 eV higher, so near that a negative U isn't shown.", "At a charge of +1, it has 1 O at 1.92 Å and 2 Se at 2.73 Å, where Sb had 1 O at 1.96 Å and 2 Se at 2.83 Å. At a charge of −1, it has 1 O at 1.99 Å and 2 Se at 2.79 Å, where Sb had 1 O at 1.96 Å and 3 Se at 2.83 to 2.94 Å (of which 1 Se is now 3.42 Å away).", "At a charge of +1 the defect can capture an electron from the conduction-band bottom, which frees 0.64 eV. The energy that the atoms then give to phonons is uncertain, since before they move the captured carrier may lie partly in a band, so it isn't given, and nor is what follows from it. Any error in HSE06's gap passes into these energies. This capture is at the level (+1/0), 0.52 eV above the valence-band top and 0.64 eV below the conduction-band bottom. That isn't among the levels above, since the state at a charge of 0 misses being stable by 0.06 eV where it comes nearest. In that state, with one unpaired electron and 47% of the atoms' spin on one Te, it has 1 O at 1.94 Å and 2 Se at 2.75 to 2.81 Å, where Sb had 1 O at 1.96 Å and 3 Se at 2.83 to 2.94 Å (of which 1 Se is now 3.16 Å away).", "Not every starting structure settled in the search for a distortion that traps a hole at a charge of −1, so a lower state at a charge of 0 may have been missed.", "The remaining notes are on the crystal's structure and ground state.", "The crystal's relaxation began in space group P2_1/c with 18 atoms in the primitive cell, and ended within 0.03 Å of the higher symmetry of space group C2/m.", "Without spin–orbit coupling, a narrow gap in r²SCAN of a compound of Sb, Te, Hg or Tl can be too wide as well as too narrow."]}, "run_times": {"this_property": ["Our DFT code, r²SCAN single point (9 atoms, 48 k-points): 10 s on 4 vCPUs (Intel Xeon).", "Our DFT code, HSE06 single point with band energies (9 atoms, 81 k-points, bands at 6 k-points): 98 s on 16 vCPUs (AMD EPYC).", "Our DFT code, r²SCAN single point with band energies (9 atoms, 108 k-points, bands at 4 k-points): 15 s on 4 vCPUs (Intel Xeon).", "Our DFT code, r²SCAN DFPT Γ-point phonons, permittivity and Born charges with their ground state (9 atoms, 108 k-points, 375-point k-mesh for the density and further k-points of its own for the field's response): 1.9 min on 16 vCPUs (AMD EPYC).", "Our DFT code, r²SCAN DFPT Γ-point phonons with their ground state (9 atoms, 432 k-points): 68 s on 16 vCPUs (AMD EPYC).", "pydefect, finite-size charge corrections, 10 runs: 2 to 5 s each on 4 vCPUs, summing to 36 s.", "Our DFT code, r²SCAN single point, 4 runs (54 atoms, 1 k-point): from 28 s (charged cell) to 63 s on 4 vCPUs (Intel Xeon), summing to 2.8 min.", "Its runs, timed or not, include those on the perfect crystal, and any on an element, but not those behind its hull of competing phases."]}}